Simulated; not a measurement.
{"formula": "BiInSeS2", "space_group": "P2_1/m", "property": "Seebeck coefficient against doping and temperature", "of": {"carriers": "holes"}, "method": {"name": "Boltzmann equation at a constant relaxation time, on r²SCAN's bands with spin–orbit coupling and without rVV10", "program": "The DFT code and BoltzTraP2 26.3.1", "known_error": "In our only tests with gaps over 1 eV in r²SCAN, on three oxides and TiCoSb, whose gaps reach 2.2 eV, it fell short of all 14 measured coefficients, typically by a third. Our checks add no k-points between the lines that a note describes, so a value can occasionally be off by several times what they show, above all where many bands cross near an edge, as in a supercell."}, "notes": ["Each mass is that of one parabolic band with as many holes and the same conductivity or Seebeck coefficient. Those are of the holes alone, and count the undoped crystal's own among them.", "The values without an axis are for grains of all orientations side by side. In so low a symmetry the axes are the conductivity's principal ones, which are found anew at each doping and temperature.", "While one sign of carrier conducts, the coefficient depends on how the relaxation time changes with energy, and not on its length. The second set of values has scattering in proportion to the density of states, which in doped crystals missed measurements by more, nearly always falling short, and sometimes had the wrong sign.", "Doping only moves the Fermi level in the static crystal's bands, which is crude at 10²¹ per cm³. Phonon drag and polarons are left out, and whether the crystal can be so doped or so heated isn't calculated.", "The remaining notes are on the crystal's structure and ground state.", "Without spin–orbit coupling, the gap in r²SCAN+rVV10 of a compound of Pb, Bi or Po can be far wider than the real one, as it is in PbTe and Bi₂Te₃.", "With spin–orbit coupling a gap in r²SCAN+rVV10 is usually too narrow, so it needn't be nearer the real one than the gap without."], "caution": "Some of these results are doubtful; see the notes after them.", "structure": {"cell": {"a": 6.609, "b": 3.978, "c": 9.954, "beta": 92.11}, "sites": [["Bi", "2e", 0.1137, 0.25, 0.3564], ["In", "2e", 0.7354, 0.25, 0.9876], ["Se", "2e", 0.0738, 0.25, 0.8434], ["S", "2e", 0.4312, 0.25, 0.145], ["S", "2e", 0.7561, 0.25, 0.4747]], "relaxed_in": "r²SCAN+rVV10", "starting_structure": "a calculated one, made by putting other elements into a structure from the Materials Project or the Crystallography Open Database and relaxing it with the learned potential PET-OMat"}, "values": {"net_doping_per_cm3": [1e+18, 1e+19, 1e+20, 1e+21], "seebeck_coefficient_microvolt_per_K": {"300 K": [689, 491, 295, 109], "600 K": [754, 556, 358, 163], "900 K": [522, 587, 392, 195]}, "seebeck_coefficient_with_scattering_by_density_of_states_microvolt_per_K": {"300 K": [646, 448, 258, 108], "600 K": [738, 542, 345, 156], "900 K": [-292, 534, 378, 182]}, "seebeck_coefficient_by_axis_microvolt_per_K": {"best conducting": {"300 K": [684, 486, 290, 111], "600 K": [762, 564, 366, 175], "900 K": [395, 594, 402, 206]}, "second": {"300 K": [704, 506, 308, 114], "600 K": [750, 552, 353, 150], "900 K": [640, 574, 377, 175]}, "third": {"300 K": [673, 474, 279, 94], "600 K": [746, 548, 350, 161], "900 K": [659, 595, 399, 208]}}, "conductivity_over_relaxation_time_1e18_per_ohm_m_s": {"300 K": [0.022, 0.22, 2.2, 19], "600 K": [0.019, 0.19, 1.8, 17], "900 K": [0.022, 0.17, 1.7, 16]}, "conductivity_over_relaxation_time_by_axis_1e18_per_ohm_m_s": {"best conducting": {"300 K": [0.028, 0.28, 2.7, 24], "600 K": [0.024, 0.24, 2.3, 22], "900 K": [0.032, 0.22, 2.2, 21]}, "second": {"300 K": [0.025, 0.25, 2.5, 23], "600 K": [0.022, 0.22, 2.2, 20], "900 K": [0.022, 0.19, 1.9, 17]}, "third": {"300 K": [0.013, 0.13, 1.3, 10], "600 K": [0.01, 0.1, 1.0, 8.9], "900 K": [0.011, 0.09, 0.89, 8.4]}}, "undoped_seebeck_coefficient_microvolt_per_K": {"600 K": -386, "900 K": -204}, "undoped_seebeck_coefficient_with_scattering_by_density_of_states_microvolt_per_K": {"600 K": -863, "900 K": -558}, "undoped_seebeck_coefficient_by_axis_microvolt_per_K": {"best conducting": {"600 K": -595, "900 K": -362}, "second": {"600 K": 38, "900 K": 86}, "third": {"600 K": -64, "900 K": 114}}, "undoped_conductivity_over_relaxation_time_1e18_per_ohm_m_s": {"600 K": 0.00034, "900 K": 0.017}, "undoped_conductivity_over_relaxation_time_by_axis_1e18_per_ohm_m_s": {"best conducting": {"600 K": 0.00066, "900 K": 0.034}, "second": {"600 K": 0.00023, "900 K": 0.012}, "third": {"600 K": 0.00012, "900 K": 0.0059}}, "undoped_carriers_of_each_sign_per_cm3": {"600 K": 4900000000000000.0, "900 K": 3.2e+17}, "fermi_level_below_the_valence_band_top_eV": {"300 K": [-0.14, -0.08, -0.02, 0.06], "600 K": [-0.34, -0.22, -0.1, 0.04], "900 K": [-0.55, -0.38, -0.2, 0.0]}, "conductivity_mass_in_electron_masses": {"300 K": [1.3, 1.3, 1.3, 1.5], "600 K": [1.5, 1.5, 1.5, 1.6], "900 K": [1.7, 1.7, 1.7, 1.8]}, "seebeck_mass_in_electron_masses": {"300 K": [4.6, 4.6, 4.5, 4.0], "600 K": [3.8, 3.8, 3.7, 3.4], "900 K": [3.3, 3.3, 3.3, 3.1]}, "highest_power_factor_over_relaxation_time_1e10_W_per_m_K2_s": {"300 K": 27, "600 K": 46, "900 K": 60}, "doping_at_that_power_factor_per_cm3": {"300 K": 5e+20, "600 K": 8e+20, "900 K": 1e+21}, "seebeck_coefficient_at_that_power_factor_microvolt_per_K": {"300 K": 169, "600 K": 179, "900 K": 195}, "gap_of_these_bands_eV": 1.08}, "ground_state": {"method": "r²SCAN+rVV10", "program": "dft", "energy_above_hull_meV_per_atom": 46, "magnetic_order": "none"}, "notes_on_the_results": {"notes": ["The undoped crystal's own electrons and holes change the coefficient by 10 μV/K or more up to 10¹⁸ per cm³ at 900 K, and the second set's often at heavier doping and lower temperature too. Those values hang on the gap, and on giving electrons and holes the same relaxation time. r²SCAN usually makes a gap too narrow. HSE06 gives these bands a gap of 1.35 eV.", "The bands have a gap of 1.08 eV, against a gap of 1.45 eV without spin–orbit coupling.", "Within 0.3 eV of their top, the valence bands have maxima at a point near k = (0.15, 0.24, 0.47) (4 valleys), at a point near k = (0.47, 0.19, −0.5) (2 valleys, 0.01 eV lower), at a point near k = (0.27, 0, −0.5) (2 valleys, 0.03 eV lower) and at a point near k = (0, 0.23, 0.5) (2 valleys, 0.15 eV lower). Here k is in the reciprocal axes of the conventional cell. Valleys with a barrier of under 15 meV between them count as one. Where two bands cross, the interpolation can make the crossing look like a valley.", "The sums count the calculated bands' states within 1.2 eV of the band edges, with BoltzTraP2's limit on the Fermi function's argument (fd._FD_XMAX) set to 60. For the second set, our script finds the mean squared velocity at each energy in bins of 0.005 meV, on up to eight randomly shifted k-meshes.", "BoltzTraP2 interpolated the bands from 1,394 k-points that symmetry leaves distinct, and misses further points near the edges by about 1 meV. The crystal's lattice planes lie up to 9.9 Å apart, so each k-point near a band edge was put on a line of 12 across the zone, at right angles to those planes. As a check, the sums were repeated with lines of half as many, and with a Fourier series that is smoother from one line to the next, each time with other random shifts. That changes the given tables of Seebeck coefficients and conductivities by 2% or less, with a coefficient's size taken as at least 86 μV/K and at most 500.", "The undoped values hang on the gap, and the coefficient above all on the assumption that electrons and holes have the same relaxation time. At 600 K they hold only for a perfect crystal, since a real one's defects can outnumber so few carriers. At 300 K so few carriers cross the gap that they aren't given.", "The highest power factor is sought among the dopings of 10¹⁷ to 10²¹ per cm³ that give the coefficient the carriers' own sign, and leave the Fermi level within 0.5 eV of the gap. At 900 K it is still rising at one of those limits."]}, "run_times": {"this_property": ["r²SCAN single point, 2 runs (10 atoms): 8 s (36 k-points) and 15 s (150 k-points) on 4 vCPUs (AMD EPYC).", "r²SCAN single point with band energies (10 atoms, 36 k-points, bands at 102 k-points): 10 s on 16 vCPUs (AMD EPYC).", "r²SCAN single point with band energies, 3 runs (10 atoms, 36 k-points): from 11 s (bands at 20 k-points) to 14 s (bands at 35 k-points) on 4 vCPUs (AMD EPYC), summing to 39 s.", "r²SCAN+SOC single point with band energies, 3 runs (10 atoms, 36 k-points): from 12 s (bands at 48 k-points) to 83 s (bands at 262 k-points) on 16 vCPUs (AMD EPYC), summing to 2.2 min.", "r²SCAN+SOC single point with band energies, 4 runs (10 atoms, 36 k-points): from 92 s to 5.6 min (both of those: bands at 218 k-points) on 16 vCPUs (Intel Xeon), summing to 11 min.", "BoltzTraP2, band interpolation and Boltzmann transport, 3 runs (10 atoms, 12 bands): from 19 s (1,178 irreducible k-points) to 23 s (1,394 irreducible k-points) on 4 vCPUs (Intel Xeon), summing to 61 s.", "BoltzTraP2, band interpolation and search for valleys (10 atoms, 12 bands, 527 irreducible k-points): 5 s on 4 vCPUs (AMD EPYC).", "Together these used 3.7 vCPU-hours."]}}